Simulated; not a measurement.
{"material": "amorphous Si₀.₆Be₀.₄O₁.₆ on GaN", "family": "amorphous insulators on GaN and silicon carbide", "design": {"channel": "GaN", "host": "Si", "guest": "Be", "share": 0.4, "nitrogen": 0}, "what": "one periodic stack of amorphous Si₀.₆Be₀.₄O₁.₆ and GaN(0001), with two interfaces", "formula": "Be20Ga120H18N120O89Si30", "method": "Quenched from the melt with the learned potential PET-MAD, and partly relaxed in r²SCAN with the channel's inner planes held. The barriers use this stack's line-up, HSE06 edges for the channel, and dielectric-dependent PBE0 edges for the vibrating glass. The channel is two mirrored halves, whose backs are capped with hydrogen and face each other across a gap.", "check_against_measurements": {"summary": "Barriers for holes were compared with 18 photoemission values from three groups, mostly of simple oxides on GaN. A change of insulator within one group's values was 0.63 eV off, against 1.03 eV for predicting no change, but among the metal oxides alone it was hardly better than predicting no change. Barriers for electrons failed the same check (1.6 eV off, no better than no change), and oxynitrides, the interface's own dipole and the other properties are unchecked.", "properties": {"barrier for holes": {"bar": "missed, with an error in a change of 0.63 eV, where 0.5 was allowed and predicting no change gives 1.03", "least_change_taken_as_resolved": "0.65 eV"}}, "failed": {"barrier for electrons": "an error in a change of 1.63 eV, against a bar of 0.50 and 1.60 for predicting no change"}}, "known_limit": "Against 12 measured cases on GaN and SiC, ten of this method's conduction edges were within about 0.8 eV, as often high as low. MgO's was about 3 eV too low, and that of an oxide of Al and Ti 1.5 eV too high. So a change in the barrier for electrons between insulators was no better than predicting none.", "caveats": ["By our own rule, a cell is partly crystallised if its cations' strongest Bragg peak is over half a perfect crystal's. Glassy ones have 0.15 to 0.4 of it, and some lie between.", "The hybrid's gaps of these glasses can miss those of real films by about 2 eV either way. Silica's is 9.9 eV against a measured 8.9 (Afanas'ev and Stesmans, 2000), and MgO's barriers on GaN are 2.3 eV for holes and 0.1 for electrons, against a measured 1.2 and 2.8 (Supardan and colleagues, 2019)."], "against_photoemission": "This very pair wasn't compared. In the check's SiO₂ on GaN, the barrier for holes is within 0.1 eV of the median of 2 series of measurements (whose values span 1.2 eV). This design may miss by another amount.", "quench_ps": 13.8, "partly_crystallised": false, "strongest_bragg_peak_of_the_cations": 0.205, "barriers_ev": {"electrons": 5.526, "holes": 0.587}, "r2scan_gap_at_one_k_point_ev": 0.341, "largest_force_left_ev_angstrom": 0.206, "structure_from_learned_potential": {"lattice_angstrom": [[9.567, 5.524, 0.0], [-9.567, 5.524, 0.0], [0.0, 0.0, 48.179]], "sites_fractional": [["Ga", 0.0101, 0.5074, 0.5831], ["Ga", 0.1655, 0.8452, 0.5812], ["Ga", 0.0144, 0.9974, 0.5811], ["Ga", 0.1722, 0.337, 0.5812], ["Ga", 0.3393, 0.6718, 0.5823], ["Ga", 0.3416, 0.1696, 0.5835], ["Ga", 0.4954, 0.4998, 0.5816], ["Ga", 0.6716, 0.837, 0.5803], ["Ga", 0.5027, 0.0004, 0.5814], ["Ga", 0.6665, 0.3386, 0.5851], ["Ga", 0.8303, 0.6619, 0.5751], ["Ga", 0.8327, 0.1653, 0.5835], ["N", 0.1742, 0.6789, 0.5698], ["N", 0.3369, 0.0023, 0.5687], ["N", 0.173, 0.1675, 0.5691], ["N", 0.3352, 0.5058, 0.5674], ["N", 0.5057, 0.8349, 0.5675], ["N", 0.5005, 0.3367, 0.5692], ["N", 0.667, 0.6675, 0.5683], ["N", 0.8448, 0.001, 0.57], ["N", 0.669, 0.1734, 0.5698], ["N", 0.8377, 0.4987, 0.5698], ["N", 0.9947, 0.8263, 0.5664], ["N", 0.0008, 0.3342, 0.5706], ["Ga", 0.1684, 0.6686, 0.5287], ["Ga", 0.3344, 0.0008, 0.5283], ["Ga", 0.1684, 0.1673, 0.5284], ["Ga", 0.3337, 0.5011, 0.5278], ["Ga", 0.4999, 0.8332, 0.5278], ["Ga", 0.4998, 0.3332, 0.5288], ["Ga", 0.6651, 0.6667, 0.5273], ["Ga", 0.8351, 0.0006, 0.5286], ["Ga", 0.6669, 0.1679, 0.5291], ["Ga", 0.8335, 0.4972, 0.5281], ["Ga", 0.0005, 0.8336, 0.5263], ["Ga", 0.9999, 0.3329, 0.5291], ["N", 0.0, 0.5, 0.5152], ["N", 0.1667, 0.8333, 0.5152], ["N", 0.0, 0.0, 0.5152], ["N", 0.1667, 0.3333, 0.5152], ["N", 0.3333, 0.6667, 0.5152], ["N", 0.3333, 0.1667, 0.5152], ["N", 0.5, 0.5, 0.5152], ["N", 0.6667, 0.8333, 0.5152], ["N", 0.5, 0.0, 0.5152], ["N", 0.6667, 0.3333, 0.5152], ["N", 0.8333, 0.6667, 0.5152], ["N", 0.8333, 0.1667, 0.5152], ["Ga", 0.0, 0.5, 0.4745], ["Ga", 0.1667, 0.8333, 0.4745], ["Ga", 0.0, 0.0, 0.4745], ["Ga", 0.1667, 0.3333, 0.4745], ["Ga", 0.3333, 0.6667, 0.4745], ["Ga", 0.3333, 0.1667, 0.4745], ["Ga", 0.5, 0.5, 0.4745], ["Ga", 0.6667, 0.8333, 0.4745], ["Ga", 0.5, 0.0, 0.4745], ["Ga", 0.6667, 0.3333, 0.4745], ["Ga", 0.8333, 0.6667, 0.4745], ["Ga", 0.8333, 0.1667, 0.4745], ["N", 0.1667, 0.6667, 0.4613], ["N", 0.3333, 1.0, 0.4613], ["N", 0.1667, 0.1667, 0.4613], ["N", 0.3333, 0.5, 0.4613], ["N", 0.5, 0.8333, 0.4613], ["N", 0.5, 0.3333, 0.4613], ["N", 0.6667, 0.6667, 0.4613], ["N", 0.8333, 1.0, 0.4613], ["N", 0.6667, 0.1667, 0.4613], ["N", 0.8333, 0.5, 0.4613], ["N", 0.0, 0.8333, 0.4613], ["N", 1.0, 0.3333, 0.4613], ["Ga", 0.1667, 0.6667, 0.4206], ["Ga", 0.3333, 1.0, 0.4206], ["Ga", 0.1667, 0.1667, 0.4206], ["Ga", 0.3333, 0.5, 0.4206], ["Ga", 0.5, 0.8333, 0.4206], ["Ga", 0.5, 0.3333, 0.4206], ["Ga", 0.6667, 0.6667, 0.4206], ["Ga", 0.8333, 1.0, 0.4206], ["Ga", 0.6667, 0.1667, 0.4206], ["Ga", 0.8333, 0.5, 0.4206], ["Ga", 0.0, 0.8333, 0.4206], ["Ga", 1.0, 0.3333, 0.4206], ["N", 0.0, 0.5, 0.4074], ["N", 0.1667, 0.8333, 0.4074], ["N", 0.0, 0.0, 0.4074], ["N", 0.1667, 0.3333, 0.4074], ["N", 0.3333, 0.6667, 0.4074], ["N", 0.3333, 0.1667, 0.4074], ["N", 0.5, 0.5, 0.4074], ["N", 0.6667, 0.8333, 0.4074], ["N", 0.5, 0.0, 0.4074], ["N", 0.6667, 0.3333, 0.4074], ["N", 0.8333, 0.6667, 0.4074], ["N", 0.8333, 0.1667, 0.4074], ["Ga", 0.0, 0.5, 0.3667], ["Ga", 0.1667, 0.8333, 0.3667], ["Ga", 0.0, 0.0, 0.3667], ["Ga", 0.1667, 0.3333, 0.3667], ["Ga", 0.3333, 0.6667, 0.3667], ["Ga", 0.3333, 0.1667, 0.3667], ["Ga", 0.5, 0.5, 0.3667], ["Ga", 0.6667, 0.8333, 0.3667], ["Ga", 0.5, 0.0, 0.3667], ["Ga", 0.6667, 0.3333, 0.3667], ["Ga", 0.8333, 0.6667, 0.3667], ["Ga", 0.8333, 0.1667, 0.3667], ["N", 0.1667, 0.6667, 0.3534], ["N", 0.3333, 1.0, 0.3534], ["N", 0.1667, 0.1667, 0.3534], ["N", 0.3333, 0.5, 0.3534], ["N", 0.5, 0.8333, 0.3534], ["N", 0.5, 0.3333, 0.3534], ["N", 0.6667, 0.6667, 0.3534], ["N", 0.8333, 1.0, 0.3534], ["N", 0.6667, 0.1667, 0.3534], ["N", 0.8333, 0.5, 0.3534], ["N", 0.0, 0.8333, 0.3534], ["N", 1.0, 0.3333, 0.3534], ["H", 0.3333, 1.0, 0.3323], ["H", 0.1667, 0.1667, 0.3323], ["H", 0.3333, 0.5, 0.3323], ["H", 0.5, 0.8333, 0.3323], ["H", 0.6667, 0.6667, 0.3323], ["H", 0.6667, 0.1667, 0.3323], ["H", 0.8333, 0.5, 0.3323], ["H", 0.0, 0.8333, 0.3323], ["H", 1.0, 0.3333, 0.3323], ["Ga", 0.9979, 0.4921, 1.0], ["Ga", 0.1638, 0.83, 0.9998], ["Ga", 0.0004, 0.999, 0.0021], ["Ga", 0.16, 0.3295, 0.0], ["Ga", 0.3262, 0.6625, 0.9963], ["Ga", 0.3295, 0.1691, 0.9983], ["Ga", 0.4996, 0.5077, 0.0003], ["Ga", 0.6705, 0.8307, 0.9998], ["Ga", 0.4956, 0.9956, 0.0046], ["Ga", 0.668, 0.3362, 0.0061], ["Ga", 0.829, 0.6654, 0.9993], ["Ga", 0.8342, 0.1599, 0.0018], ["N", 0.162, 0.6622, 0.0131], ["N", 0.3338, 0.0049, 0.0128], ["N", 0.1689, 0.1684, 0.0142], ["N", 0.3265, 0.4982, 0.0122], ["N", 0.4989, 0.8297, 0.0113], ["N", 0.4988, 0.3351, 0.0116], ["N", 0.667, 0.6671, 0.0153], ["N", 0.8303, 0.9948, 0.0151], ["N", 0.6645, 0.1648, 0.0123], ["N", 0.8347, 0.5008, 0.0134], ["N", 0.998, 0.8292, 0.0131], ["N", 0.9966, 0.3275, 0.0152], ["Ga", 0.1664, 0.6658, 0.0533], ["Ga", 0.3318, 0.0008, 0.0541], ["Ga", 0.1668, 0.1675, 0.0541], ["Ga", 0.3316, 0.5, 0.0531], ["Ga", 0.4998, 0.8304, 0.0536], ["Ga", 0.4978, 0.3338, 0.054], ["Ga", 0.6675, 0.6672, 0.0545], ["Ga", 0.8329, 0.9986, 0.0547], ["Ga", 0.6676, 0.1661, 0.0551], ["Ga", 0.8361, 0.5027, 0.0544], ["Ga", 0.9995, 0.8324, 0.0537], ["Ga", 0.0007, 0.3332, 0.0546], ["N", 0.0, 0.5, 0.0672], ["N", 0.1667, 0.8333, 0.0672], ["N", 0.0, 0.0, 0.0672], ["N", 0.1667, 0.3333, 0.0672], ["N", 0.3333, 0.6667, 0.0672], ["N", 0.3333, 0.1667, 0.0672], ["N", 0.5, 0.5, 0.0672], ["N", 0.6667, 0.8333, 0.0672], ["N", 0.5, 0.0, 0.0672], ["N", 0.6667, 0.3333, 0.0672], ["N", 0.8333, 0.6667, 0.0672], ["N", 0.8333, 0.1667, 0.0672], ["Ga", 0.0, 0.5, 0.1078], ["Ga", 0.1667, 0.8333, 0.1078], ["Ga", 0.0, 0.0, 0.1078], ["Ga", 0.1667, 0.3333, 0.1078], ["Ga", 0.3333, 0.6667, 0.1078], ["Ga", 0.3333, 0.1667, 0.1078], ["Ga", 0.5, 0.5, 0.1078], ["Ga", 0.6667, 0.8333, 0.1078], ["Ga", 0.5, 0.0, 0.1078], ["Ga", 0.6667, 0.3333, 0.1078], ["Ga", 0.8333, 0.6667, 0.1078], ["Ga", 0.8333, 0.1667, 0.1078], ["N", 0.1667, 0.6667, 0.1211], ["N", 0.3333, 1.0, 0.1211], ["N", 0.1667, 0.1667, 0.1211], ["N", 0.3333, 0.5, 0.1211], ["N", 0.5, 0.8333, 0.1211], ["N", 0.5, 0.3333, 0.1211], ["N", 0.6667, 0.6667, 0.1211], ["N", 0.8333, 1.0, 0.1211], ["N", 0.6667, 0.1667, 0.1211], ["N", 0.8333, 0.5, 0.1211], ["N", 0.0, 0.8333, 0.1211], ["N", 1.0, 0.3333, 0.1211], ["Ga", 0.1667, 0.6667, 0.1617], ["Ga", 0.3333, 1.0, 0.1617], ["Ga", 0.1667, 0.1667, 0.1617], ["Ga", 0.3333, 0.5, 0.1617], ["Ga", 0.5, 0.8333, 0.1617], ["Ga", 0.5, 0.3333, 0.1617], ["Ga", 0.6667, 0.6667, 0.1617], ["Ga", 0.8333, 1.0, 0.1617], ["Ga", 0.6667, 0.1667, 0.1617], ["Ga", 0.8333, 0.5, 0.1617], ["Ga", 0.0, 0.8333, 0.1617], ["Ga", 1.0, 0.3333, 0.1617], ["N", 0.0, 0.5, 0.175], ["N", 0.1667, 0.8333, 0.175], ["N", 0.0, 0.0, 0.175], ["N", 0.1667, 0.3333, 0.175], ["N", 0.3333, 0.6667, 0.175], ["N", 0.3333, 0.1667, 0.175], ["N", 0.5, 0.5, 0.175], ["N", 0.6667, 0.8333, 0.175], ["N", 0.5, 0.0, 0.175], ["N", 0.6667, 0.3333, 0.175], ["N", 0.8333, 0.6667, 0.175], ["N", 0.8333, 0.1667, 0.175], ["Ga", 0.0, 0.5, 0.2156], ["Ga", 0.1667, 0.8333, 0.2156], ["Ga", 0.0, 0.0, 0.2156], ["Ga", 0.1667, 0.3333, 0.2156], ["Ga", 0.3333, 0.6667, 0.2156], ["Ga", 0.3333, 0.1667, 0.2156], ["Ga", 0.5, 0.5, 0.2156], ["Ga", 0.6667, 0.8333, 0.2156], ["Ga", 0.5, 0.0, 0.2156], ["Ga", 0.6667, 0.3333, 0.2156], ["Ga", 0.8333, 0.6667, 0.2156], ["Ga", 0.8333, 0.1667, 0.2156], ["N", 0.1667, 0.6667, 0.2289], ["N", 0.3333, 1.0, 0.2289], ["N", 0.1667, 0.1667, 0.2289], ["N", 0.3333, 0.5, 0.2289], ["N", 0.5, 0.8333, 0.2289], ["N", 0.5, 0.3333, 0.2289], ["N", 0.6667, 0.6667, 0.2289], ["N", 0.8333, 1.0, 0.2289], ["N", 0.6667, 0.1667, 0.2289], ["N", 0.8333, 0.5, 0.2289], ["N", 0.0, 0.8333, 0.2289], ["N", 1.0, 0.3333, 0.2289], ["H", 0.3333, 1.0, 0.2501], ["H", 0.1667, 0.1667, 0.2501], ["H", 0.3333, 0.5, 0.2501], ["H", 0.5, 0.8333, 0.2501], ["H", 0.6667, 0.6667, 0.2501], ["H", 0.6667, 0.1667, 0.2501], ["H", 0.8333, 0.5, 0.2501], ["H", 0.0, 0.8333, 0.2501], ["H", 1.0, 0.3333, 0.2501], ["O", 0.4561, 0.9575, 0.8832], ["O", 0.7204, 0.7667, 0.7051], ["O", 0.98, 0.675, 0.7516], ["O", 0.7576, 0.5045, 0.7851], ["Be", 0.0711, 0.7929, 0.7735], ["O", 0.0723, 0.352, 0.7035], ["Si", 0.6505, 0.1145, 0.6802], ["O", 0.9584, 0.4239, 0.9648], ["O", 0.3927, 0.1093, 0.9161], ["O", 0.6494, 0.3764, 0.6208], ["O", 0.4619, 0.5053, 0.8746], ["O", 0.9674, 0.796, 0.7939], ["Be", 0.4012, 0.7776, 0.8139], ["Be", 0.2285, 0.5733, 0.7749], ["O", 0.9595, 0.6404, 0.8838], ["Si", 0.4127, 0.3712, 0.6838], ["O", 0.3238, 0.2314, 0.7004], ["Be", 0.728, 0.8177, 0.7371], ["O", 0.2968, 0.6791, 0.9599], ["O", 0.5402, 0.5516, 0.6186], ["O", 0.5148, 0.5759, 0.9658], ["O", 0.8426, 0.1411, 0.964], ["O", 0.2004, 0.8575, 0.9635], ["O", 0.4975, 0.9655, 0.7588], ["Si", 0.561, 0.5014, 0.8988], ["O", 0.1848, 0.5296, 0.7453], ["O", 0.4404, 0.9273, 0.938], ["Be", 0.8628, 0.985, 0.9502], ["O", 0.1454, 0.4796, 0.7984], ["O", 0.8032, 0.5821, 0.7071], ["Be", 0.6147, 0.4823, 0.6402], ["Si", 0.9648, 0.2939, 0.951], ["O", 0.5686, 0.8878, 0.8046], ["O", 0.0416, 0.2493, 0.8163], ["Si", 0.0525, 0.5929, 0.6497], ["Be", 0.4464, 0.6011, 0.8516], ["O", 0.9947, 0.7024, 0.6496], ["O", 0.1171, 0.9488, 0.6103], ["O", 0.6095, 0.2846, 0.818], ["O", 0.5681, 0.7488, 0.8477], ["O", 0.1497, 0.1374, 0.6475], ["O", 0.8657, 0.9842, 0.7293], ["O", 0.3616, 0.7152, 0.7838], ["O", 0.9808, 0.2569, 0.7542], ["O", 0.8023, 0.1183, 0.8766], ["Be", 0.5349, 0.2529, 0.6419], ["Si", 0.5255, 0.6747, 0.6339], ["O", 0.7878, 0.1067, 0.6191], ["O", 0.3239, 0.4698, 0.8353], ["Si", 0.4453, 0.1908, 0.8236], ["O", 0.2974, 0.4016, 0.6682], ["O", 0.6357, 0.6423, 0.918], ["O", 0.0741, 0.7279, 0.7002], ["O", 0.4095, 0.0384, 0.8352], ["Be", 0.8384, 0.6381, 0.7698], ["Si", 0.024, 0.0182, 0.9022], ["Be", 0.9389, 0.0975, 0.7517], ["O", 0.2378, 0.3548, 0.6157], ["O", 0.957, 0.4639, 0.6693], ["O", 0.3372, 0.7758, 0.8405], ["O", 0.1881, 0.1141, 0.7515], ["Si", 0.6458, 0.9822, 0.6319], ["Si", 0.3405, 0.2113, 0.9268], ["O", 0.5829, 0.0841, 0.7104], ["O", 0.6832, 0.4838, 0.8855], ["Si", 0.6652, 0.6714, 0.9507], ["Si", 0.2162, 0.0458, 0.637], ["Be", 0.995, 0.3466, 0.7986], ["Be", 0.8663, 0.9063, 0.7034], ["Be", 0.9366, 0.0993, 0.8107], ["O", 0.3837, 0.0931, 0.7389], ["O", 0.893, 0.9978, 0.9198], ["O", 0.8157, 0.001, 0.8325], ["Be", 0.3759, 0.3836, 0.8514], ["O", 0.9163, 0.015, 0.7825], ["O", 0.9389, 0.4559, 0.7258], ["O", 0.1879, 0.7472, 0.9154], ["O", 0.5841, 0.1722, 0.6588], ["O", 0.3681, 0.1434, 0.6218], ["Be", 0.285, 0.1538, 0.7263], ["O", 0.4526, 0.3681, 0.9184], ["O", 0.0142, 0.0597, 0.8713], ["O", 0.8156, 0.2084, 0.6855], ["O", 0.7195, 0.8372, 0.9618], ["O", 0.651, 0.831, 0.621], ["O", 0.1959, 0.8664, 0.8677], ["Be", 0.2303, 0.7495, 0.6952], ["Si", 0.5129, 0.8393, 0.7712], ["Si", 0.9683, 0.3271, 0.6781], ["O", 0.8302, 0.3666, 0.8816], ["O", 0.3028, 0.2004, 0.961], ["O", 0.497, 0.3542, 0.6578], ["Si", 0.2817, 0.0621, 0.7683], ["O", 0.3913, 0.2618, 0.8455], ["O", 0.0617, 0.5458, 0.619], ["Si", 0.4927, 0.0399, 0.912], ["O", 0.6392, 0.9742, 0.6649], ["O", 0.1728, 0.1551, 0.919], ["O", 0.9672, 0.8928, 0.6838], ["O", 0.7818, 0.6354, 0.9627], ["Si", 0.8253, 0.5018, 0.8713], ["O", 0.822, 0.5091, 0.8382], ["O", 0.2136, 0.6742, 0.6648], ["O", 0.6965, 0.616, 0.659], ["O", 0.3647, 0.163, 0.7937], ["O", 0.0088, 0.0254, 0.9653], ["O", 0.2205, 0.9005, 0.774], ["O", 0.1147, 0.2988, 0.9611], ["Si", 0.0956, 0.7825, 0.8933], ["Si", 0.6871, 0.6173, 0.6927], ["Si", 0.4476, 0.9919, 0.7291], ["O", 0.2045, 0.9401, 0.6616], ["Si", 0.6722, 0.8541, 0.8252], ["O", 0.3421, 0.8542, 0.7124], ["Be", 0.1853, 0.3967, 0.8184], ["O", 0.6554, 0.1576, 0.9148], ["O", 0.5966, 0.7963, 0.752], ["O", 0.4739, 0.6849, 0.664], ["Si", 0.8048, 0.228, 0.8972], ["Si", 0.3499, 0.9088, 0.8563], ["O", 0.5296, 0.4986, 0.7023], ["O", 0.7985, 0.7519, 0.757], ["Si", 0.0457, 0.3947, 0.7346], ["O", 0.8599, 0.3441, 0.8025], ["Be", 0.3404, 0.6732, 0.6521], ["Be", 0.8857, 0.0677, 0.8618], ["Si", 0.9432, 0.6018, 0.7215], ["Si", 0.7653, 0.4111, 0.8096], ["Si", 0.1813, 0.2981, 0.6463], ["Be", 0.1323, 0.1613, 0.9523], ["O", 0.0349, 0.2929, 0.6512], ["O", 0.0492, 0.8869, 0.907], ["O", 0.7291, 0.7734, 0.8065], ["O", 0.3765, 0.6638, 0.6197], ["Si", 0.05, 0.8211, 0.6742], ["O", 0.9394, 0.2871, 0.9186], ["Si", 0.2779, 0.7977, 0.9438], ["Si", 0.8583, 0.8448, 0.785], ["O", 0.5053, 0.9638, 0.6179]]}, "structure_after_r2scan": {"lattice_angstrom": [[9.567, 5.524, 0.0], [-9.567, 5.524, 0.0], [0.0, 0.0, 48.179]], "sites_fractional": [["Ga", 0.0103, 0.5091, 0.5832], ["Ga", 0.1631, 0.8392, 0.582], ["Ga", 0.0128, 0.9943, 0.5818], ["Ga", 0.1761, 0.3364, 0.5816], ["Ga", 0.3352, 0.6698, 0.5821], ["Ga", 0.339, 0.1678, 0.5846], ["Ga", 0.4922, 0.4996, 0.5834], ["Ga", 0.6701, 0.8329, 0.5815], ["Ga", 0.503, 0.9971, 0.5833], ["Ga", 0.6677, 0.3369, 0.584], ["Ga", 0.8312, 0.6602, 0.5752], ["Ga", 0.835, 0.1635, 0.5838], ["N", 0.1707, 0.676, 0.5683], ["N", 0.3372, 0.9995, 0.5697], ["N", 0.1708, 0.1635, 0.5688], ["N", 0.3361, 0.5043, 0.5672], ["N", 0.5063, 0.8338, 0.5681], ["N", 0.5003, 0.3364, 0.5702], ["N", 0.6658, 0.6648, 0.5688], ["N", 0.8427, 0.9973, 0.5699], ["N", 0.6695, 0.1702, 0.5703], ["N", 0.8363, 0.4962, 0.5687], ["N", 0.9949, 0.8253, 0.5664], ["N", 0.0036, 0.335, 0.5715], ["Ga", 0.1678, 0.6685, 0.5286], ["Ga", 0.3346, 0.0002, 0.5291], ["Ga", 0.1679, 0.1664, 0.5287], ["Ga", 0.3342, 0.5011, 0.528], ["Ga", 0.4999, 0.8332, 0.5285], ["Ga", 0.4993, 0.3334, 0.5295], ["Ga", 0.6645, 0.6665, 0.5278], ["Ga", 0.8349, 0.9997, 0.529], ["Ga", 0.6666, 0.167, 0.5295], ["Ga", 0.8336, 0.4973, 0.528], ["Ga", 0.0008, 0.8336, 0.5267], ["Ga", 0.0006, 0.3335, 0.5297], ["N", 0.0, 0.5, 0.5152], ["N", 0.1667, 0.8333, 0.5152], ["N", 0.0, 0.0, 0.5152], ["N", 0.1667, 0.3333, 0.5152], ["N", 0.3333, 0.6667, 0.5152], ["N", 0.3333, 0.1667, 0.5152], ["N", 0.5, 0.5, 0.5152], ["N", 0.6667, 0.8333, 0.5152], ["N", 0.5, 0.0, 0.5152], ["N", 0.6667, 0.3333, 0.5152], ["N", 0.8333, 0.6667, 0.5152], ["N", 0.8333, 0.1667, 0.5152], ["Ga", 0.0, 0.5, 0.4745], ["Ga", 0.1667, 0.8333, 0.4745], ["Ga", 0.0, 0.0, 0.4745], ["Ga", 0.1667, 0.3333, 0.4745], ["Ga", 0.3333, 0.6667, 0.4745], ["Ga", 0.3333, 0.1667, 0.4745], ["Ga", 0.5, 0.5, 0.4745], ["Ga", 0.6667, 0.8333, 0.4745], ["Ga", 0.5, 0.0, 0.4745], ["Ga", 0.6667, 0.3333, 0.4745], ["Ga", 0.8333, 0.6667, 0.4745], ["Ga", 0.8333, 0.1667, 0.4745], ["N", 0.1667, 0.6667, 0.4613], ["N", 0.3333, 1.0, 0.4613], ["N", 0.1667, 0.1667, 0.4613], ["N", 0.3333, 0.5, 0.4613], ["N", 0.5, 0.8333, 0.4613], ["N", 0.5, 0.3333, 0.4613], ["N", 0.6667, 0.6667, 0.4613], ["N", 0.8333, 1.0, 0.4613], ["N", 0.6667, 0.1667, 0.4613], ["N", 0.8333, 0.5, 0.4613], ["N", 0.0, 0.8333, 0.4613], ["N", 1.0, 0.3333, 0.4613], ["Ga", 0.1667, 0.6667, 0.4206], ["Ga", 0.3333, 1.0, 0.4206], ["Ga", 0.1667, 0.1667, 0.4206], ["Ga", 0.3333, 0.5, 0.4206], ["Ga", 0.5, 0.8333, 0.4206], ["Ga", 0.5, 0.3333, 0.4206], ["Ga", 0.6667, 0.6667, 0.4206], ["Ga", 0.8333, 1.0, 0.4206], ["Ga", 0.6667, 0.1667, 0.4206], ["Ga", 0.8333, 0.5, 0.4206], ["Ga", 0.0, 0.8333, 0.4206], ["Ga", 1.0, 0.3333, 0.4206], ["N", 0.0, 0.5, 0.4074], ["N", 0.1667, 0.8333, 0.4074], ["N", 0.0, 0.0, 0.4074], ["N", 0.1667, 0.3333, 0.4074], ["N", 0.3333, 0.6667, 0.4074], ["N", 0.3333, 0.1667, 0.4074], ["N", 0.5, 0.5, 0.4074], ["N", 0.6667, 0.8333, 0.4074], ["N", 0.5, 0.0, 0.4074], ["N", 0.6667, 0.3333, 0.4074], ["N", 0.8333, 0.6667, 0.4074], ["N", 0.8333, 0.1667, 0.4074], ["Ga", 0.0, 0.5, 0.3667], ["Ga", 0.1667, 0.8333, 0.3667], ["Ga", 0.0, 0.0, 0.3667], ["Ga", 0.1667, 0.3333, 0.3667], ["Ga", 0.3333, 0.6667, 0.3667], ["Ga", 0.3333, 0.1667, 0.3667], ["Ga", 0.5, 0.5, 0.3667], ["Ga", 0.6667, 0.8333, 0.3667], ["Ga", 0.5, 0.0, 0.3667], ["Ga", 0.6667, 0.3333, 0.3667], ["Ga", 0.8333, 0.6667, 0.3667], ["Ga", 0.8333, 0.1667, 0.3667], ["N", 0.1667, 0.6667, 0.3534], ["N", 0.3333, 1.0, 0.3534], ["N", 0.1667, 0.1667, 0.3534], ["N", 0.3333, 0.5, 0.3534], ["N", 0.5, 0.8333, 0.3534], ["N", 0.5, 0.3333, 0.3534], ["N", 0.6667, 0.6667, 0.3534], ["N", 0.8333, 1.0, 0.3534], ["N", 0.6667, 0.1667, 0.3534], ["N", 0.8333, 0.5, 0.3534], ["N", 0.0, 0.8333, 0.3534], ["N", 1.0, 0.3333, 0.3534], ["H", 0.3333, 1.0, 0.3323], ["H", 0.1667, 0.1667, 0.3323], ["H", 0.3333, 0.5, 0.3323], ["H", 0.5, 0.8333, 0.3323], ["H", 0.6667, 0.6667, 0.3323], ["H", 0.6667, 0.1667, 0.3323], ["H", 0.8333, 0.5, 0.3323], ["H", 0.0, 0.8333, 0.3323], ["H", 1.0, 0.3333, 0.3323], ["Ga", 0.9972, 0.4933, 0.0], ["Ga", 0.1614, 0.8298, 0.9999], ["Ga", 0.9991, 0.9994, 0.0022], ["Ga", 0.1587, 0.3298, 0.9998], ["Ga", 0.3261, 0.6635, 0.9961], ["Ga", 0.3279, 0.1697, 0.9982], ["Ga", 0.4982, 0.5091, 0.0001], ["Ga", 0.669, 0.8318, 0.9999], ["Ga", 0.4937, 0.9962, 0.0024], ["Ga", 0.6677, 0.3372, 0.005], ["Ga", 0.8266, 0.6658, 0.9989], ["Ga", 0.8331, 0.161, 0.0016], ["N", 0.1615, 0.6628, 0.0132], ["N", 0.3329, 0.0053, 0.0126], ["N", 0.1678, 0.1694, 0.0143], ["N", 0.3249, 0.4987, 0.0123], ["N", 0.4977, 0.8314, 0.0113], ["N", 0.4985, 0.3364, 0.0115], ["N", 0.6657, 0.6682, 0.0154], ["N", 0.8293, 0.9961, 0.0151], ["N", 0.6628, 0.1652, 0.012], ["N", 0.8336, 0.502, 0.0133], ["N", 0.9957, 0.8293, 0.0132], ["N", 0.9957, 0.3282, 0.0153], ["Ga", 0.1663, 0.6658, 0.0532], ["Ga", 0.3323, 0.001, 0.0537], ["Ga", 0.1667, 0.1678, 0.0541], ["Ga", 0.3311, 0.5, 0.0529], ["Ga", 0.4996, 0.8311, 0.0532], ["Ga", 0.498, 0.334, 0.0537], ["Ga", 0.6674, 0.6674, 0.0544], ["Ga", 0.8327, 0.9988, 0.0545], ["Ga", 0.6669, 0.1658, 0.0545], ["Ga", 0.8357, 0.5027, 0.0541], ["Ga", 0.999, 0.8322, 0.0536], ["Ga", 0.0006, 0.3332, 0.0545], ["N", 0.0, 0.5, 0.0672], ["N", 0.1667, 0.8333, 0.0672], ["N", 0.0, 0.0, 0.0672], ["N", 0.1667, 0.3333, 0.0672], ["N", 0.3333, 0.6667, 0.0672], ["N", 0.3333, 0.1667, 0.0672], ["N", 0.5, 0.5, 0.0672], ["N", 0.6667, 0.8333, 0.0672], ["N", 0.5, 0.0, 0.0672], ["N", 0.6667, 0.3333, 0.0672], ["N", 0.8333, 0.6667, 0.0672], ["N", 0.8333, 0.1667, 0.0672], ["Ga", 0.0, 0.5, 0.1078], ["Ga", 0.1667, 0.8333, 0.1078], ["Ga", 0.0, 0.0, 0.1078], ["Ga", 0.1667, 0.3333, 0.1078], ["Ga", 0.3333, 0.6667, 0.1078], ["Ga", 0.3333, 0.1667, 0.1078], ["Ga", 0.5, 0.5, 0.1078], ["Ga", 0.6667, 0.8333, 0.1078], ["Ga", 0.5, 0.0, 0.1078], ["Ga", 0.6667, 0.3333, 0.1078], ["Ga", 0.8333, 0.6667, 0.1078], ["Ga", 0.8333, 0.1667, 0.1078], ["N", 0.1667, 0.6667, 0.1211], ["N", 0.3333, 1.0, 0.1211], ["N", 0.1667, 0.1667, 0.1211], ["N", 0.3333, 0.5, 0.1211], ["N", 0.5, 0.8333, 0.1211], ["N", 0.5, 0.3333, 0.1211], ["N", 0.6667, 0.6667, 0.1211], ["N", 0.8333, 1.0, 0.1211], ["N", 0.6667, 0.1667, 0.1211], ["N", 0.8333, 0.5, 0.1211], ["N", 0.0, 0.8333, 0.1211], ["N", 1.0, 0.3333, 0.1211], ["Ga", 0.1667, 0.6667, 0.1617], ["Ga", 0.3333, 1.0, 0.1617], ["Ga", 0.1667, 0.1667, 0.1617], ["Ga", 0.3333, 0.5, 0.1617], ["Ga", 0.5, 0.8333, 0.1617], ["Ga", 0.5, 0.3333, 0.1617], ["Ga", 0.6667, 0.6667, 0.1617], ["Ga", 0.8333, 1.0, 0.1617], ["Ga", 0.6667, 0.1667, 0.1617], ["Ga", 0.8333, 0.5, 0.1617], ["Ga", 0.0, 0.8333, 0.1617], ["Ga", 1.0, 0.3333, 0.1617], ["N", 0.0, 0.5, 0.175], ["N", 0.1667, 0.8333, 0.175], ["N", 0.0, 0.0, 0.175], ["N", 0.1667, 0.3333, 0.175], ["N", 0.3333, 0.6667, 0.175], ["N", 0.3333, 0.1667, 0.175], ["N", 0.5, 0.5, 0.175], ["N", 0.6667, 0.8333, 0.175], ["N", 0.5, 0.0, 0.175], ["N", 0.6667, 0.3333, 0.175], ["N", 0.8333, 0.6667, 0.175], ["N", 0.8333, 0.1667, 0.175], ["Ga", 0.0, 0.5, 0.2156], ["Ga", 0.1667, 0.8333, 0.2156], ["Ga", 0.0, 0.0, 0.2156], ["Ga", 0.1667, 0.3333, 0.2156], ["Ga", 0.3333, 0.6667, 0.2156], ["Ga", 0.3333, 0.1667, 0.2156], ["Ga", 0.5, 0.5, 0.2156], ["Ga", 0.6667, 0.8333, 0.2156], ["Ga", 0.5, 0.0, 0.2156], ["Ga", 0.6667, 0.3333, 0.2156], ["Ga", 0.8333, 0.6667, 0.2156], ["Ga", 0.8333, 0.1667, 0.2156], ["N", 0.1667, 0.6667, 0.2289], ["N", 0.3333, 1.0, 0.2289], ["N", 0.1667, 0.1667, 0.2289], ["N", 0.3333, 0.5, 0.2289], ["N", 0.5, 0.8333, 0.2289], ["N", 0.5, 0.3333, 0.2289], ["N", 0.6667, 0.6667, 0.2289], ["N", 0.8333, 1.0, 0.2289], ["N", 0.6667, 0.1667, 0.2289], ["N", 0.8333, 0.5, 0.2289], ["N", 0.0, 0.8333, 0.2289], ["N", 1.0, 0.3333, 0.2289], ["H", 0.3333, 1.0, 0.2501], ["H", 0.1667, 0.1667, 0.2501], ["H", 0.3333, 0.5, 0.2501], ["H", 0.5, 0.8333, 0.2501], ["H", 0.6667, 0.6667, 0.2501], ["H", 0.6667, 0.1667, 0.2501], ["H", 0.8333, 0.5, 0.2501], ["H", 0.0, 0.8333, 0.2501], ["H", 1.0, 0.3333, 0.2501], ["O", 0.4529, 0.9575, 0.8866], ["O", 0.7285, 0.7764, 0.7082], ["O", 0.9699, 0.6722, 0.7537], ["O", 0.7474, 0.5229, 0.7874], ["Be", 0.0786, 0.7963, 0.7732], ["O", 0.1096, 0.394, 0.7027], ["Si", 0.6945, 0.1183, 0.682], ["O", 0.9546, 0.4244, 0.9651], ["O", 0.3939, 0.1187, 0.917], ["O", 0.6706, 0.3841, 0.6205], ["O", 0.4689, 0.5088, 0.8733], ["O", 0.0168, 0.8511, 0.7943], ["Be", 0.4139, 0.7872, 0.8153], ["Be", 0.2246, 0.5903, 0.7776], ["O", 0.9594, 0.6397, 0.885], ["Si", 0.437, 0.3686, 0.6845], ["O", 0.3485, 0.2262, 0.6997], ["Be", 0.7346, 0.8294, 0.7405], ["O", 0.2937, 0.6833, 0.9602], ["O", 0.5523, 0.5536, 0.6203], ["O", 0.5107, 0.5837, 0.9664], ["O", 0.8419, 0.1427, 0.9639], ["O", 0.1886, 0.855, 0.9637], ["O", 0.5149, 0.9624, 0.7576], ["Si", 0.5582, 0.5056, 0.8993], ["O", 0.1877, 0.5474, 0.7479], ["O", 0.4374, 0.9392, 0.9416], ["Be", 0.8614, 0.9871, 0.9504], ["O", 0.1394, 0.5074, 0.8022], ["O", 0.8163, 0.5947, 0.7063], ["Be", 0.6142, 0.4707, 0.6368], ["Si", 0.963, 0.2962, 0.9509], ["O", 0.5809, 0.8888, 0.8045], ["O", 0.0417, 0.2751, 0.819], ["Si", 0.0501, 0.6037, 0.6503], ["Be", 0.458, 0.613, 0.8514], ["O", 0.987, 0.7078, 0.6558], ["O", 0.1095, 0.9413, 0.6115], ["O", 0.5966, 0.2962, 0.8174], ["O", 0.5825, 0.7589, 0.8483], ["O", 0.1491, 0.1355, 0.6481], ["O", 0.8592, 0.993, 0.732], ["O", 0.3668, 0.7212, 0.786], ["O", 0.993, 0.2687, 0.7511], ["O", 0.7898, 0.1108, 0.8794], ["Be", 0.6055, 0.2811, 0.6467], ["Si", 0.5861, 0.6828, 0.6427], ["O", 0.8069, 0.1073, 0.6196], ["O", 0.3307, 0.49, 0.8348], ["Si", 0.4349, 0.1899, 0.8232], ["O", 0.3312, 0.3987, 0.6661], ["O", 0.6274, 0.6489, 0.918], ["O", 0.0911, 0.7395, 0.7037], ["O", 0.42, 0.0549, 0.8397], ["Be", 0.8251, 0.6406, 0.7686], ["Si", 0.0207, 0.0194, 0.9022], ["Be", 0.94, 0.1113, 0.7529], ["O", 0.2608, 0.3437, 0.614], ["O", 0.9583, 0.4611, 0.6673], ["O", 0.3536, 0.7902, 0.8421], ["O", 0.1972, 0.0961, 0.7489], ["Si", 0.6657, 0.9841, 0.6333], ["Si", 0.337, 0.2173, 0.9271], ["O", 0.6119, 0.0915, 0.7105], ["O", 0.6841, 0.4838, 0.8901], ["Si", 0.66, 0.676, 0.9506], ["Si", 0.2139, 0.0418, 0.6374], ["Be", 0.992, 0.3773, 0.8053], ["Be", 0.8758, 0.9186, 0.7074], ["Be", 0.9402, 0.124, 0.8118], ["O", 0.4035, 0.0905, 0.7383], ["O", 0.8912, 0.9977, 0.9204], ["O", 0.8187, 0.0232, 0.8333], ["Be", 0.3754, 0.3933, 0.8491], ["O", 0.9274, 0.0394, 0.7841], ["O", 0.9464, 0.4638, 0.7246], ["O", 0.1897, 0.7535, 0.9157], ["O", 0.6457, 0.1864, 0.6587], ["O", 0.3621, 0.1367, 0.6217], ["Be", 0.3045, 0.1472, 0.7256], ["O", 0.4449, 0.376, 0.9192], ["O", 0.01, 0.0652, 0.8718], ["O", 0.8604, 0.2073, 0.6872], ["O", 0.7179, 0.8414, 0.962], ["O", 0.6677, 0.8298, 0.6225], ["O", 0.1968, 0.8671, 0.8678], ["Be", 0.2446, 0.7541, 0.6946], ["Si", 0.5174, 0.8331, 0.7718], ["Si", 0.9993, 0.3454, 0.6776], ["O", 0.8252, 0.3649, 0.881], ["O", 0.3004, 0.2047, 0.9614], ["O", 0.5423, 0.3638, 0.6609], ["Si", 0.2869, 0.0419, 0.7663], ["O", 0.3681, 0.2612, 0.8419], ["O", 0.0319, 0.5785, 0.6177], ["Si", 0.4921, 0.0468, 0.9144], ["O", 0.6714, 0.9746, 0.6664], ["O", 0.1691, 0.1568, 0.9195], ["O", 0.9839, 0.908, 0.6897], ["O", 0.7735, 0.6353, 0.9626], ["Si", 0.8204, 0.5037, 0.873], ["O", 0.8052, 0.5165, 0.8405], ["O", 0.2132, 0.6785, 0.6642], ["O", 0.6933, 0.647, 0.6608], ["O", 0.3576, 0.1337, 0.7934], ["O", 0.0073, 0.0272, 0.9656], ["O", 0.2314, 0.8787, 0.7682], ["O", 0.1124, 0.3006, 0.9611], ["Si", 0.0953, 0.7849, 0.8933], ["Si", 0.6964, 0.63, 0.6959], ["Si", 0.4703, 0.9931, 0.7277], ["O", 0.2087, 0.9437, 0.6631], ["Si", 0.6878, 0.8665, 0.8261], ["O", 0.3688, 0.8621, 0.709], ["Be", 0.1865, 0.4222, 0.82], ["O", 0.6546, 0.166, 0.9175], ["O", 0.5905, 0.7748, 0.7533], ["O", 0.4729, 0.6917, 0.6606], ["Si", 0.7994, 0.2299, 0.8981], ["Si", 0.3557, 0.9165, 0.8582], ["O", 0.5423, 0.5025, 0.7034], ["O", 0.8163, 0.7749, 0.7602], ["Si", 0.0606, 0.4122, 0.7343], ["O", 0.8517, 0.3614, 0.8044], ["Be", 0.3388, 0.6748, 0.6476], ["Be", 0.8814, 0.0746, 0.8631], ["Si", 0.9537, 0.6112, 0.7227], ["Si", 0.7531, 0.4243, 0.8111], ["Si", 0.2053, 0.3023, 0.6455], ["Be", 0.1295, 0.1626, 0.9525], ["O", 0.0731, 0.3234, 0.6503], ["O", 0.0485, 0.8897, 0.9066], ["O", 0.7663, 0.7982, 0.8104], ["O", 0.3195, 0.6423, 0.6177], ["Si", 0.061, 0.8325, 0.6786], ["O", 0.9381, 0.2922, 0.9187], ["Si", 0.274, 0.8024, 0.9445], ["Si", 0.8895, 0.8739, 0.7875], ["O", 0.5254, 0.9664, 0.6194]]}, "definitions": "The barrier for holes is the channel's valence edge less the insulator's, and that for electrons is the insulator's conduction edge less the channel's. By our own rule, the glass's valence edge passes over one filled level for every 20 anions, which in oxides usually puts it 0.2 to 0.7 eV under the highest, and with nitrogen can put it further. Its conduction edge passes over up to as many empty levels that are spread over fewer than ten atoms.", "run_times": ["r²SCAN and HSE06 on the channel's crystal (4 atoms): 11 s on 16 vCPUs (Intel Xeon).", "melt, quench and vibrations of the glass with PET-MAD, 6 runs (125 atoms): 1,884 to 1,982 s each on 4 vCPUs (AMD EPYC).", "r²SCAN relaxation of the glass in the DFT code, 6 runs (125 atoms): 118 to 364 s each on 16 vCPUs (AMD EPYC).", "levels of the glass in the DFT code, once with HSE06 and twice with dielectric-dependent PBE0, 6 runs (125 atoms): 246 to 397 s each on 16 vCPUs (AMD EPYC, Intel Xeon).", "melt and quench of the insulator on the channel with PET-MAD, 10 runs (307 atoms): 826 to 3,410 s each on 16 vCPUs (AMD EPYC, Intel Xeon).", "r²SCAN relaxation of the stack in the DFT code, 10 runs (397 atoms): 290 to 1,645 s each on 16 vCPUs (AMD EPYC, Intel Xeon)."]}